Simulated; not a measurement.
{"defect": "C in place of Si", "place": "2.7 Å into the amorphous SiO₂ from interface 2, the C face, (000-1), of 4H-SiC under nitrided SiO₂", "stack": "nitrided SiO₂ on the polar faces of 4H-SiC", "series": ["C on the Si site of amorphous SiO₂ in a stack of nitrided SiO₂ on the polar faces of 4H-SiC, by its depth at interface 2, the C face, (000-1), of 4H-SiC under nitrided SiO₂"], "model": "The clean cell has 283 atoms and is 11.1 × 11.1 Å in the plane. It repeats 15 Å of 4H-SiC and 12 Å of amorphous SiO₂, with no vacuum. In the plane the 4H-SiC has r²SCAN's lattice constant (a = 3.078 Å). The film is one small, fully bonded network of about 2.3 g/cm³, which stands in for the glass. It has five N atoms near interface 1, but its band edges and permittivity are taken as the pure oxide's. Interface 1 has six Si–O and five Si–N bonds to the film, with one C adatom on three Si. Interface 2 has three C–Si and three C–O bonds to the film, with eight threefold N atoms in place of C. The cell is one of 48 networks that were annealed by switching bonds under a model of springs, with three H atoms on chosen sorts of site. The learned potential PET-MAD relaxed the lowest, and r²SCAN chose among eight for a low energy, a clean gap, a small field in the channel and a usual density. The cell was aged until 47 anneals and pushes with PET-MAD proposed nothing that r²SCAN put 0.01 eV lower. r²SCAN then relaxed its atoms and its period. A real interface has many local structures, and this is only one.", "method": "Plane-wave PAW DFT in our DFT code, with waves that fade out about a cutoff of 510 eV and end at 561, the one k-point (¼, ¼, ¼) and 0.01 eV of Gaussian smearing. The meta-GGA r²SCAN and the screened hybrid HSE06 each relaxed all the atoms, at a fixed lattice. The learned potential PET-MAD, which knows no charge, relaxed 48 starts near this site and proposed 14 forms. Rough neutral single points, and then the relaxed states' orbitals, suggested which charges could be stable with the Fermi level between about -1.6 and 4.7 eV on HSE06's scale below. No charge past ±4 was tried, nor past ±2 in a cell that differs from the clean one only by an O atom or an added H. r²SCAN relaxed the likeliest forms, and some that were built by rule, with the charge +4, +3, +2, +1, 0 or −1. In each charge that it held, it also relaxed any new form among the lowest two that another learned potential found from those forms and 32 or more distortions. That search had two rounds, whose starts and forms are counted together, repeats included. The second had more and other distortions, and handed up to twice as many forms to r²SCAN. HSE06 relaxed the lowest of them and further starts, with the charge 0 or −1. Each charge's lowest state was then solved again, in every functional, with a free spin and a search for lower electronic states. A charge counts only if it stays at the defect. Its periodic images are removed by this study's own solution of Komsa and Pasquarello's model, with a Gaussian charge and a fitted dipole between layers of calculated permittivity, lined up at the far atoms. As a check, HSE06 relaxed each state again in a cell of twice the area, without that search. A layer's band edges are calculated apart, in the same functional on a k-mesh, and lined up by the potential at its inner atoms. They are the bulk material's, and lack a thin layer's confinement, though a monolayer's are those of the lone sheet. A crystal's have r²SCAN's shift from spin–orbit coupling, which nothing else has, and a glass's lie in the tails of its bands. No energy has vibrations or temperature.", "known_errors": "Against 10 measured levels of dangling bonds at Si and SiC under SiO₂, HSE06 was 0.58 eV off on average (28% of the gap). That failed our check, as it did no better between like cases than predicting no change. On Si its +1/0 levels were on average 0.31 eV too low (28%), and its 0/−1 levels 0.13 eV too high (12%). On SiC those of a C adatom over a second-layer C, which may not be the measured centre, were 2.01 eV too high (62%). On the hollow site, which was tried afterwards, its +1/0 level was 0.43 eV too low (13%), and its 0/−1 level 0.92 eV too high (28%). Against 46 measured levels of main-group defects in bulk crystals, placed in the middle of such stacks' channels, HSE06 gave a value for 43, and was 0.13 eV off on average (7% of the gap). That missed our marks, but beat predicting no change between like cases. Against 24 measured levels of transition metals placed likewise, HSE06 was 0.18 eV off on average (13% of the gap). That passed our check. Against 9 measured levels in insulators, which are less surely assigned, HSE06 gave a value for 7, and was 0.54 eV off on average (8% of the insulator's calculated gap), mostly too low. That missed our marks, but beat predicting no change between like cases. Against 36 measured valence offsets at insulators, HSE06 was 0.73 eV off on average (36% of their size), mostly too low. That missed our marks, but beat predicting no change between like cases. HSE06's isotropic hyperfine couplings were a median of 22% from 9 measured ones. That missed our marks, but beat predicting no change between like cases. A 4×4 k-mesh moved r²SCAN's formation energies of seven defects by up to 0.03 eV (about 1%) in a stack on Si that is 12 Å wide, and a Si vacancy's by 0.18 eV (about 5%) in one of 11 Å. The search for forms had one round unless the method says two, and it can miss a lower one, above all in a glass. After one round, a harder search put some charge over 0.1 eV lower in r²SCAN in 18 of 70 random defects, by 0.55 eV on average (19% of those formation energies) and up to 1.3. After two, a third round did so in 8 of 50 others, by 0.47 eV on average (23% of those formation energies) and up to 1.0. A state with fewer than two unpaired electrons had our DFT code's light search for lower electronic states, and its standard one lowered none of 180 such states. In 139 defects, VASP's r²SCAN levels on the same structures differed by 0.02 eV on average (0.8% of the first layer's HSE06 gap).", "notes": ["None of the other charges that were tried gave HSE06 a deep level in that range. This cell can't show a shallow level.", "The defect may have further levels in its own layer's wider gap, since a charge whose orbital lies in the bands of 4H-SiC can't be kept on it here."], "conventions": "Edges, levels and orbitals count from each functional's own valence edge of 4H-SiC, where that layer comes nearest to the defect. A formation energy has the Fermi level there, and exchanges atoms with graphite and Si. A solid element has its r²SCAN structure, a dense k-mesh, and no spin unless it's Cr, Mn, Fe, Co or Ni. Atoms keep their numbers in the clean stack. The near atoms' places count from the defect's centre, with z across the layers. Each is at its periodic image nearest that, so a bond may cross the cell's edge. An IAO charge is an atom's charge in our DFT code's intrinsic atomic orbitals.", "the_site_in_the_clean_stack_in_HSE06": {"atoms": [{"atom": "Si208", "bonds_angstrom": ["O 1.603", "O 1.603", "O 1.610", "O 1.626"], "bond_angles_degrees": [104.8, 107.7, 109.8, 110.0, 111.6, 112.8], "iao_charge": 1.85}]}, "band_edges_eV": {"HSE06": {"4H-SiC": {"valence": 0.0, "conduction": 3.13}, "amorphous SiO₂": {"valence": -2.29, "conduction": 5.18}}, "HISS": {"4H-SiC": {"valence": 0.0, "conduction": 3.67}, "amorphous SiO₂": {"valence": -2.65, "conduction": 5.89}}, "TASK": {"4H-SiC": {"valence": 0.0, "conduction": 2.96}, "amorphous SiO₂": {"valence": -2.11, "conduction": 6.39}}, "r²SCAN": {"4H-SiC": {"valence": 0.0, "conduction": 2.6}, "amorphous SiO₂": {"valence": -1.87, "conduction": 4.5}}, "G₀W₀ from HSE06, in the bulk crystal, on HSE06's scale, with no like correction to the defect's levels": {"known_error": "G₀W₀'s edges aren't shown to be better than the hybrids'. It has no vertex terms or vibrations, its gap of Si is 1.41 eV, or 26% over the 1.12 measured at room temperature, and a start from r²SCAN made seven crystals' gaps 6 to 15% narrower.", "4H-SiC": {"valence": -0.68, "conduction": 3.01}}}, "lowest held charges as the Fermi level rises through the gap of 4H-SiC": {"HSE06": ["0"], "HISS": ["0"], "TASK": ["0"], "r²SCAN": ["0"]}, "charge_states": [{"charge": "0", "formation_energy_eV": {"HSE06": 6.7, "HISS": 7.18, "r²SCAN": 6.97}, "in_HSE06": {"net_spin_moment_mu_B": 0, "atoms": [{"atom": "C284", "bonds_angstrom": {"O253": 1.371, "O249": 1.38, "O236": 1.388, "O269": 1.403}, "bond_angles_degrees": [108.1, 108.7, 109.0, 109.4, 110.1, 111.4], "iao_charge": 0.82}], "new_bonds_angstrom": {"O236–C284": 1.39, "O249–C284": 1.38, "O253–C284": 1.37, "O269–C284": 1.4}, "largest_move_of_a_host_atom_angstrom": {"within 5 Å": 0.29, "beyond": 0.17}, "included_correction_for_periodic_images_eV": 0.0, "near_atoms_angstrom": {"C284": [0.0, 0.0, 0.0], "O253": [1.06, 0.81, -0.31], "O249": [0.46, -1.11, 0.68], "O236": [-0.86, 0.71, 0.83], "O269": [-0.68, -0.42, -1.15], "Si213": [-1.78, 0.29, -2.16], "Si202": [2.66, 0.84, -0.58], "Si203": [-1.04, 2.23, 1.44], "Si219": [0.81, -2.69, 0.58], "O250": [0.12, 3.2, 0.84], "O229": [-3.05, 0.67, -1.27], "O245": [3.2, -0.64, -0.92], "O223": [-1.01, 1.55, -2.86], "O281": [0.09, -3.34, -0.7], "N11": [-0.12, -0.59, 3.63], "O276": [2.8, 1.73, -1.92], "O257": [-2.56, 2.69, 1.04]}}, "change of HSE06's formation energy in a cell of twice the area, eV": -0.01, "higher_forms_without_the_electronic_search": {"r²SCAN": [{"eV_higher": 0.98, "net_spin_moment_mu_B": 0, "new_bonds_angstrom": {"Si219–O253": 1.67, "O236–C284": 1.34, "O249–C284": 1.19, "O269–C284": 1.36}, "broken_bonds_angstrom": {"Si219–O249": 3.47}}]}}], "to_add_to_HSE06's_formation_energies_eV": {"with C from 4H-SiC that is in equilibrium with the element Si": 0.55, "with Si from amorphous SiO₂ that is in equilibrium with the element O": -8.58}, "charges_tried_and_not_held": {"HSE06": {"−1": "an electron lay in the stack's own empty states, wholly or in part"}, "r²SCAN": {"+4": "a hole lay in the stack's own filled states, wholly or in part", "+3": "a hole lay in the stack's own filled states, wholly or in part", "+2": "a hole lay in the stack's own filled states, wholly or in part", "+1": "a hole lay in the stack's own filled states, wholly or in part", "−1": "an electron lay in the stack's own empty states, wholly or in part"}}, "agreement_of_the_functionals": {"formation_energies_of_one_sign": "1 of 1"}, "run_times": ["r²SCAN relaxation in our DFT code, 13 runs (283 atoms): 42 to 785 s each on 16 vCPUs (AMD EPYC, AMD EPYC 9755, Intel Xeon, Intel Xeon 6975P-C, Intel Xeon Platinum 8259CL).", "search of the defect's forms with the learned potential PET-MAD, 2 runs (283 atoms): 582 to 819 s each on 16 vCPUs (AMD EPYC).", "r²SCAN single point with a search for lower states in our DFT code, 2 runs (283 atoms): 96 to 152 s each on 16 vCPUs (AMD EPYC, Intel Xeon 6975P-C).", "r²SCAN rough single points on the proposed forms in our DFT code, 2 runs (283 atoms): 76 to 130 s each on 16 vCPUs (AMD EPYC 9755).", "relaxations with a learned potential, and not DFT, 2 runs (283 atoms): 9 to 12 s each on one shared H100.", "HSE06 relaxation in our DFT code, 3 runs (283 atoms): 272 to 1,379 s each on 16 vCPUs (AMD EPYC, AMD EPYC 9755).", "HSE06 single point with a search for lower states in our DFT code (283 atoms): 34 s on one H100.", "HSE06 single point with a search for lower states in our DFT code (283 atoms): 451 s on 32 vCPUs (AMD EPYC).", "HISS single point with a search for lower states in our DFT code (283 atoms): 47 s on one H100.", "HISS single point with a search for lower states in our DFT code (283 atoms): 56 s on one H200.", "TASK single point with a search for lower states in our DFT code (283 atoms): 17 s on one H100.", "TASK single point with a search for lower states in our DFT code (283 atoms): 86 s on 16 vCPUs (AMD EPYC).", "HSE06 relaxation in our DFT code (566 atoms): 36 s on one H200.", "HSE06 relaxation in our DFT code (566 atoms): 29 s on one H100."]}